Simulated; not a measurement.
{"formula": "Sc2RhAg", "space_group": "Fm-3m", "property": "Bader charges", "method": {"name": "r²SCAN, with Bader's analysis of the density", "program": "our DFT code", "known_error": "In our tests on over 100 crystals, our DFT code's and VASP's mean charges of an element differed by 0.01 e in the median, and by about 0.3 e at most, in perchlorates, where our DFT code's match a calculation with all the electrons."}, "notes": ["A Bader charge is not an oxidation state: in a salt it's usually smaller, and in an alloy it also counts how the atoms share the space.", "Our own script averages the atoms' charges, and gives any maximum of the density on a bond between two like atoms of a non-metal or metalloid to those atoms.", "Electrons between the atoms, as in an electride, count as an atom's unless the density has a maximum there."], "caution": "The crystal's structure or ground state is in some doubt; see the notes after the results.", "values": {"mean_charges_e": {"Sc": 1.56, "Rh": -1.91, "Ag": -1.21}, "mean_basin_volumes_Å3": {"Sc": 11.0, "Rh": 27.0, "Ag": 23.4}}, "structure": {"cell": {"a": 6.618}, "sites": [["Sc", "8c", 0.25, 0.25, 0.25], ["Rh", "4a", 0, 0, 0], ["Ag", "4b", 0.5, 0.5, 0.5]], "relaxed_in": "r²SCAN", "starting_structure": "a calculated one from the Alexandria database"}, "ground_state": {"method": "r²SCAN", "program": "our DFT code", "energy_above_hull_meV_per_atom": 47, "magnetic_order": "none"}, "notes_on_the_results": {"notes": ["The remaining notes are on the crystal's structure and ground state.", "Another structure of this formula, one from Alexandria in space group P4/mmm, lies 35 meV per atom below the crystal."]}, "run_times": {"this_property": ["Our DFT code, r²SCAN single point with Bader charges (4 atoms, 14×14×14 k-mesh): 9 s on 4 vCPUs (AMD EPYC)."]}}